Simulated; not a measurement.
{"formula": "K3La(AsO4)2", "space_group": "P2_1", "property": "piezoelectric response", "method": {"name": "r²SCAN, from the Berry phases and stresses of strained cells, the Born charges and the vibrations at Γ, at 0 K", "program": "dft", "known_error": "In our tests of r²SCAN on three crystals like wurtzite, d₃₃ was 2 to 20% from the measured one, and a soft crystal's coefficients, or those whose electrons' and atoms' parts largely cancel, can be much further off."}, "notes": ["The coefficients are the independent ones of one domain, in Voigt's notation, with x along a and y in the plane of a and b. e is for a held strain, and d for a free crystal.", "The remaining notes are on the crystal's structure and ground state.", "The gap in r²SCAN is typically 20 to 30% too narrow, by our tests."], "values": {"largest_longitudinal_e_C_per_m2": 0.4, "largest_longitudinal_d_pC_per_N": 5.5, "largest_shear_d_pC_per_N": 8.0, "size_of_hydrostatic_d_pC_per_N": 1.7, "largest_longitudinal_g_mV_m_per_N": 47.0, "largest_thickness_coupling_k2_percent": 1.5, "largest_shear_thickness_coupling_k2_percent": null, "largest_clamped_film_e31f_C_per_m2": 0.28, "largest_harvesting_figure_GPa": 0.7, "e_C_per_m2": {"e14": 0.03, "e16": -0.04, "e21": -0.07, "e22": 0.4, "e23": -0.01, "e25": 0.11, "e34": 0.06, "e36": 0.0}, "d_pC_per_N": {"d14": 1.3, "d16": -2.1, "d21": -2.7, "d22": 5.5, "d23": -1.1, "d25": 5.1, "d34": 2.6, "d36": 0.1}, "elastic_constants_GPa": {"C11": 73.0, "C12": 25.5, "C13": 30.1, "C22": 91.0, "C23": 34.4, "C33": 114, "C44": 23.8, "C55": 23.2, "C66": 18.0, "C15": 4.8, "C25": 2.0, "C35": 1.9, "C46": -0.4}}, "structure": {"cell": {"a": 7.618, "b": 5.882, "c": 9.945, "beta": 91.32}, "sites": [["K", "2a", 0.0089, 0, 0.1926], ["K", "2a", 0.1407, 0.5114, 0.4074], ["K", "2a", 0.3058, 0.9882, 0.917], ["La", "2a", 0.4907, 0.4843, 0.7089], ["As", "2a", 0.2559, 0.4874, 0.0842], ["As", "2a", 0.301, 0.0144, 0.574], ["O", "2a", 0.0385, 0.4735, 0.0995], ["O", "2a", 0.2093, 0.9926, 0.4179], ["O", "2a", 0.2218, 0.2439, 0.6559], ["O", "2a", 0.2616, 0.7776, 0.6645], ["O", "2a", 0.318, 0.4833, 0.9217], ["O", "2a", 0.3336, 0.73, 0.1564], ["O", "2a", 0.3505, 0.2624, 0.1647], ["O", "2a", 0.4831, 0.5701, 0.449]], "relaxed_in": "r²SCAN", "starting_structure": "a calculated one from the Materials Project"}, "ground_state": {"method": "r²SCAN", "program": "dft", "energy_above_hull_meV_per_atom": 0, "magnetic_order": "none"}, "notes_on_the_results": {"notes": ["The longitudinal e is largest in size along b, at +0.40 C/m². Of that, −0.02 comes from the electrons with the atoms held, and +0.42 from the atoms' shifts.", "A plate's most nearly longitudinal thickness vibration has a coupling k² of up to 1.5%, with the plate's normal along b. Along it, the static permittivity with the cell held is 12.8, and the stiffness against stretching is 91 GPa. A shear thickness vibration's k² is too unsure to count as a result, since a small error in the forces would change it by more than a quarter.", "In a film that its substrate holds in the plane, the transverse coefficient e₃₁,f, which is the charge on its faces for a stretch in the plane, is up to 0.28 C/m² in size, with the film's normal along b. The harvesting figure e₃₁,f²/ε is up to 0.7 GPa, with the normal along b, where the film's relative permittivity is 13.0.", "In size, the largest longitudinal d is 5.5 pC/N, along b. The largest voltage coefficient g of a plate with electrodes on its faces, which is d over the free crystal's permittivity, both along its normal, is 47.0 mV m/N, along b. The largest shear coefficient of any cut is 8.0 pC/N in size, with the field along (x, y, z) = (−0.47, 0.83, 0.30), and the shear in a plane that contains the field. The hydrostatic coefficient, which is the polarisation that an equal pressure on all sides gives, is 1.7 pC/N in size. The least principal strain coefficient for a field along the polar axis is too unsure to count as a result, since a small error in the forces would change it by more than a quarter. The smaller entries of d are as uncertain, though the largest is firm.", "Those oversensitive figures came out as follows: the shear k² 1.4% and the least principal strain coefficient −4.6 pC/N."]}, "run_times": {"this_property": ["r²SCAN DFPT Γ-point phonons, permittivity and Born charges with their ground state (28 atoms, 24 k-points, 32-point k-mesh for the field's response in a reduced basis): 53 min on 16 vCPUs (Intel Xeon).", "r²SCAN single point with Berry-phase polarisation, 9 runs (28 atoms, 60 k-points): 74 s to 2.9 min each on 16 vCPUs, summing to 17 min.", "Together these used 19 vCPU-hours."]}}